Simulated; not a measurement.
{"formula": "ScCoGe", "space_group": "P-62m", "property": "orbital make-up of the electronic states", "method": {"name": "r²SCAN, with Löwdin's projections of the states", "program": "our DFT code", "known_error": "In our tests on 61 crystals, our DFT code and VASP agreed within 0.05 eV on a centre and 1 point on a share nine times in ten, but another choice of orbitals often changes a share by 10 to 60% of itself, and typically moves a centre by 0.1 eV, or by 0.3 for an early metal's d and 0.7 for a metal's p."}, "notes": ["Our DFT code projects the states on free atoms' orbitals, made orthogonal by Löwdin's method, and our own script averages over energy, so counts and shares are approximate.", "A shell's centre is the mean energy of the middle 80% of its filled states, over all its element's atoms, and its marks are the means around their 10% and 90% points. Its count includes its share of the bonds, so a formally empty shell has one too.", "Energies are from the Fermi level, and states are counted down to −12 eV, or −17 for Sc 3d, Ge 4s and Ge 4p. A shell may have gaps between its marks, so its centre is a mean and needn't be a level. Weight in a distant band can pull a mark far out, and the centre too.", "Densities of states are of both spins, and are converged to about 5%, except beside narrow peaks and in dips. Those at the Fermi level are averaged over about 0.1 eV, so beside a steep edge they take in its tail.", "The rest of the states lies in shells that aren't named, such as most elements' outer s, or in no orbital, as between the atoms. Most metals' empty p shells aren't projected on, so their neighbours' counts and shares take in part of that weight.", "The d shell of Sc is wide enough to take in part of the neighbours' states, so its weight in the filled states and at the Fermi level can be too high.", "The remaining notes are on the crystal's structure and ground state.", "r²SCAN puts the magnetic metals Cr, Fe and Co too low in energy beside many of their compounds, so one that has been made can seem unstable, most of all where that element is among its competing phases.", "r²SCAN can give a metal moments that are too large, or that the real one lacks, and can choose the wrong order."], "caution": "The crystal's structure or ground state is in some doubt; see the notes after the results.", "structure": {"cell": {"a": 6.617, "c": 3.705}, "sites": [["Sc", "3f", 0.4149, 0, 0], ["Co", "3g", 0.7573, 0, 0.5], ["Ge", "1a", 0, 0, 0], ["Ge", "2d", "1/3", "2/3", 0.5]], "relaxed_in": "r²SCAN", "starting_structure": "a calculated one from the Open Quantum Materials Database"}, "values": {"filled_shells": {"Sc 3d": {"electrons_per_atom": 1.9, "centre_eV": -2.06, "lower_mark_eV": -6.3, "upper_mark_eV": -0.5}, "Co 3d": {"electrons_per_atom": 7.8, "centre_eV": -2.15, "lower_mark_eV": -3.7, "upper_mark_eV": -0.8}, "Ge 4s": {"electrons_per_atom": 1.4, "centre_eV": -9.12, "lower_mark_eV": -10.3, "upper_mark_eV": -6.0}, "Ge 4p": {"electrons_per_atom": 3.4, "centre_eV": -2.97, "lower_mark_eV": -5.1, "upper_mark_eV": -0.9}}, "states_at_the_fermi_level_per_eV_per_atom": 0.26, "mean_states_per_eV_per_atom_in_ranges_from_the_fermi_level": {"−1.5 to 0 eV": 0.89, "−0.3 to 0 eV": 0.39, "0 to 0.3 eV": 0.25, "0 to 1.5 eV": 0.51}, "shares_at_the_fermi_level_percent": {"Co 3d": 35, "Sc 3d": 32, "Ge 4p": 26, "Ge 4s": 1, "the rest": 5}, "states_at_the_fermi_level_per_eV_per_atom_of_its_element": {"Sc 3d": 0.25, "Co 3d": 0.28, "Ge 4s": 0.008, "Ge 4p": 0.21}}, "ground_state": {"method": "r²SCAN", "program": "our DFT code", "energy_above_hull_meV_per_atom": 21, "magnetic_order": "ferrimagnetic", "kind_of_order_is_decided_in_this_method": false}, "notes_on_the_results": {"notes": ["Within 1.5 eV of the Fermi level the density of states, per eV and atom and averaged over about 0.1 eV, is highest (1.48) at the lower end of that range. Within 1.5 eV of the Fermi level it is lowest (0.22) at +0.10 eV.", "The remaining notes are on the crystal's structure and ground state.", "The crystal lies 21 meV per atom above another structure of this formula, one from the Materials Project in space group Pnma.", "The magnetic order is undecided, since the lowest states are too close to rank with confidence.", "A non-collinear magnetic order, of which none was calculated, is likely to be lower.", "In its magnetic order, a distortion shifts atoms by up to 0.01 Å, which is averaged out in the structure that is given."]}, "run_times": {"this_property": ["Our DFT code, r²SCAN single point with density of states (9 atoms, 360 k-points, 2,592-point k-mesh for the density of states, spin-polarised): 1.9 min on 16 vCPUs (AMD EPYC)."]}}